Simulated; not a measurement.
{"formula": "Pb5Zr4TiO15", "space_group": "Cm", "property": "Pockels effect", "method": {"name": "r²SCAN perturbation theory for χ⁽²⁾, the Raman tensors, the Born charges and the vibrations at Γ, in a clamped cell at 0 K and at low optical frequency", "program": "The DFT code, with our own scripts for combining those by Veithen, Gonze and Ghosez's formula", "known_error": "In our tests on ten bulk crystals with gaps over 1.5 eV in r²SCAN, a main entry was typically 16% from the measured one and 0.6 to 1.3 times it, but three or four times off against films of AlN and GaN, and other entries were rougher."}, "notes": ["r is in Voigt's notation, with x, y and z along a, b and c. Symmetry gives the entries that aren't listed, and all change sign in the inverted crystal.", "Each largest value is over all polarisations of the light and directions of the field. The field's sense, which isn't given, is the one that makes r positive, and its parts' signs follow that.", "A field E changes the refractive index n by −n³rE/2.", "The electrons' and the ions' parts are given for the six largest entries only.", "Where a cation has a lone pair, as Pb, Bi and Sn can, r²SCAN can greatly overstate the polar distortion, as it did in PbTiO₃ and Sn₂P₂S₆.", "The values leave out spin–orbit coupling.", "The remaining notes are on the crystal's structure and ground state.", "In a wide-gap oxide of Ti, V, Nb, Ta, Mo or W, the gap in r²SCAN is typically 0 to 15% below the measured edge of absorption, by our tests.", "With spin–orbit coupling a gap in r²SCAN is usually too narrow, so it needn't be nearer the real one than the gap without."], "values": {"largest_r_pm_per_V": 11.8, "largest_n3r_pm_per_V": 148, "largest_n3r_over_the_permittivity_along_the_field_pm_per_V": 5.78, "of_the_largest_r": {"light_polarised": "at θ = 34° from z and φ = 180° from x", "field": "at θ = 24° from z and φ = 180° from x", "electrons_part_pm_per_V": 1.05, "ions_part_pm_per_V": 10.8, "clamped_permittivity_along_the_field": 37.5, "vibrations_that_give_most": [{"frequency_cm-1": 84, "part_pm_per_V": 3.02, "kinetic_energy": "41% on Pb, 38% on O and 18% on Zr"}, {"frequency_cm-1": 269, "part_pm_per_V": 3.02, "kinetic_energy": "72% on O, 15% on Zr and 12% on Ti"}]}, "of_the_largest_n3r_over_the_permittivity": {"light_polarised": "at θ = 45° from z and φ = 180° from x", "field": "at θ = 56° from z and φ = 180° from x", "refractive_index": 2.307, "r_pm_per_V": 10.4, "electrons_part_pm_per_V": 1.14, "ions_part_pm_per_V": 9.3, "clamped_permittivity_along_the_field": 22.2, "vibrations_that_give_most": [{"frequency_cm-1": 269, "part_pm_per_V": 3.69, "kinetic_energy": "72% on O, 15% on Zr and 12% on Ti"}, {"frequency_cm-1": 153, "part_pm_per_V": 1.04, "kinetic_energy": "29% on O, 26% on Pb, 23% on Ti and 22% on Zr"}]}, "r_pm_per_V": {"r11": 9.91, "r53": 7.04, "r33": -6.88, "r42": -5.28, "r23": -4.99, "r31": 3.55, "r62": 2.05, "r13": 1.55, "r21": 1.01, "r51": 0.67}, "electrons_parts_pm_per_V": {"r11": 0.86, "r53": 0.66, "r33": -0.24, "r42": -0.36, "r23": -0.36, "r31": 0.63}, "ions_parts_pm_per_V": {"r11": 9.05, "r53": 6.37, "r33": -6.64, "r42": -4.93, "r23": -4.63, "r31": 2.91}, "refractive_indices_for_light_polarised": {"at θ = 66° from z and φ = 180° from x": 2.298, "at θ = 24° from z and φ = 0° from x": 2.375, "along b": 2.384}}, "structure": {"cell": {"a": 5.959, "b": 5.865, "c": 20.567, "beta": 90.74}, "sites": [["Pb", "2a", 0, 0, 0], ["Pb", "2a", 0.0004, 0, 0.204], ["Pb", "2a", -0.0019, 0, 0.7963], ["Pb", "2a", -0.0017, 0, 0.408], ["Pb", "2a", 0.9945, 0, 0.5936], ["Zr", "2a", 0.4425, 0, 0.704], ["Zr", "2a", 0.4457, 0, 0.315], ["Zr", "2a", 0.4443, 0, 0.9077], ["Zr", "2a", 0.4455, 0, 0.1115], ["Ti", "2a", 0.468, 0, 0.5099], ["O", "2a", 0.3956, 0, 0.6049], ["O", "2a", 0.4003, 0, 0.0126], ["O", "2a", 0.4, 0, 0.421], ["O", "2a", 0.3993, 0, 0.8088], ["O", "2a", 0.402, 0, 0.2165], ["O", "4b", 0.1554, 0.2525, 0.5147], ["O", "4b", 0.1613, 0.2368, 0.7122], ["O", "4b", 0.1637, 0.2364, 0.1196], ["O", "4b", 0.1655, 0.2375, 0.3231], ["O", "4b", 0.1624, 0.2363, 0.9157]], "relaxed_in": "r²SCAN", "starting_structure": "a calculated one from the Materials Project"}, "ground_state": {"method": "r²SCAN", "program": "dft", "energy_above_hull_meV_per_atom": 34, "magnetic_order": "none"}, "notes_on_the_results": {"notes": ["The electrons' response keeps r²SCAN's own gap, which is about 3.5 eV on its k-mesh, though a mesh can miss the band edges. The cell is clamped, as above its acoustic resonances, so the part that a piezoelectric strain adds is left out.", "The product n³r is largest for about the same light and field as r."]}, "run_times": {"this_property": ["r²SCAN DFPT Raman tensors and χ⁽²⁾ with their ground state (25 atoms, 16 k-points, 72-point k-mesh for the density and further k-points of its own for the field's response): 5.0 min on 16 vCPUs (AMD EPYC).", "r²SCAN DFPT Γ-point phonons, permittivity and Born charges with their ground state (25 atoms, 32 k-points, further k-points of its own for the field's response): 6.8 min on 4 vCPUs (Intel Xeon 6975P-C).", "Together these used 1.8 vCPU-hours."]}}